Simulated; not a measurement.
{"formula": "ScIn2Br5", "space_group": "C2/c", "property": "relaxed structure and formation energy", "method": {"name": "r²SCAN+rVV10", "program": "dft"}, "notes": ["The hull is built from a list of measured and predicted phases of these elements, in the same method. Most of those were relaxed by a learned potential and then loosely by DFT, which in a few left the potential's cell as it was.", "In our tests the cohesive energies of 22 transition metals missed by 0.4 eV per atom on average, and a compound carries its elements' errors in proportion.", "A label such as Br1 counts that element's sites, in the structure's order.", "The formation energy is relative to hcp Sc (ferromagnetic in r²SCAN+rVV10, unlike the real metal; the moments lower that metal by about 40 meV per Sc atom), fcc In and solid Br₂.", "Our list of phases has no other structure of this formula, so none was compared.", "The gap of a halide in r²SCAN+rVV10 is typically 25 to 35% too narrow, by our tests."], "caution": "Some of these results are doubtful; see the notes after them.", "values": {"formation_energy_eV_per_atom": -1.332, "energy_above_hull_meV_per_atom": 15, "cohesive_energy_eV_per_atom": 3.45, "band_gap_eV": 2.07, "gap_is_direct": false, "least_direct_gap_eV": 2.08, "density_g_per_cm3": 4.59, "volume_Å3_per_atom": 30.48, "magnetic_order": "none", "dimensions_of_bonding": 3, "is_polar": false, "nearest_neighbours_Å": {"Sc–Br": 2.6, "In–Br": 3.08}, "neighbours": {"Sc": "6 Br (2 at 2.60, 2 at 2.65 and 2 at 2.71 Å) [ScBr₆ octahedron]", "In": "6 Br at 3.08 to 3.59 Å and 1 In at 3.51 Å [2 more Br at 4.15 Å]", "Br1": "2 Sc at 2.71 Å (130° apart) and 2 In at 3.39 Å", "Br2": "1 Sc at 2.60 Å and 2 In at 3.08 and 3.33 Å", "Br3": "1 Sc at 2.65 Å and 3 In (1 at 3.08, 1 at 3.27 and 1 at 3.59 Å)"}, "lowest_mixture_of_other_formulas": [{"formula": "InBr", "space_group": "Cmcm", "share_of_atoms": 0.5, "formation_energy_eV_per_atom": -0.741, "structure_is_from": "the Materials Project"}, {"formula": "ScBr3", "space_group": "R-3", "share_of_atoms": 0.5, "formation_energy_eV_per_atom": -1.954, "structure_is_by_analogy": true}], "energy_above_that_mixture_meV_per_atom": 15}, "structure": {"cell": {"a": 17.135, "b": 6.817, "c": 9.832, "beta": 121.86}, "sites": [["Sc", "4a", 0, 0, 0], ["In", "8f", 0.1845, 0.5581, 0.5088], ["Br", "4e", 0, 0.8329, 0.25], ["Br", "8f", 0.074, 0.3198, 0.1609], ["Br", "8f", 0.1671, 0.1419, 0.6115]], "relaxed_in": "r²SCAN+rVV10", "before_relaxation": {"source": "a calculated one from the Alexandria database", "space_group": "C2/c", "cell": {"a": 17.044, "b": 7.646, "c": 10.22, "beta": 123.03}, "sites": [["Sc", "4a", 0, 0, 0], ["In", "8f", 0.1549, 0.4803, 0.4946], ["Br", "4e", 0, 0.8594, 0.25], ["Br", "8f", 0.0558, 0.3065, 0.137], ["Br", "8f", 0.1767, 0.1, 0.63]]}}, "notes_on_the_results": {"notes": ["DFT reaches this structure both by itself and after a learned potential has taken the relaxation's first steps. No distortion of lower symmetry was looked for, except any that an order of spins or orbitals brings, so the crystal may be unstable against one.", "The crystal's relaxation moved far from the starting structure.", "Through its 6 Br, Sc shares edges with 2 In, and corners with 2 Sc (Sc–Br–Sc 130°) and 10 In. Through its 6 Br, In shares edges with 1 Sc and 3 In, and corners with 5 Sc and 3 In (In–Br–In 113°).", "No moments survive from a start with parallel spins.", "The band gap is indirect, from Γ to the zone-boundary point k = (0.5, 0.5, 0). The least direct gap lies at the zone-boundary point k = (0.5, 0.5, 0). Here k is in the reciprocal axes of the conventional cell."], "on_the_method": {"known_error": "On compounds with a large volume per atom in our tests, it missed measured formation enthalpies by 0.06 eV per atom and volumes by 1.7% on average. Its competing phases and elements may have used any of our builds. Put on one zero, their energies agreed within 0.13 meV per atom in nine of ten, but about one magnetic run in fifty ended in another state."}}, "run_times": {"relaxation_and_ground_state": ["The learned potential PET-MAD, first guess at the structure, which DFT may not use (16 atoms): 15 s on 4 vCPUs (AMD EPYC).", "r²SCAN+rVV10 single point, 2 runs (16 atoms, 24 k-points, spin-polarised): 8 to 10 s each on 16 vCPUs (Intel Xeon).", "r²SCAN+rVV10 relaxation, 4 runs (16 atoms): from 7 s (16 k-points, 5 steps) to 16 s (100 k-points, 2 steps) on 16 vCPUs (Intel Xeon), summing to 49 s.", "r²SCAN+rVV10 single point with band energies, 2 runs (16 atoms, 24 k-points): 7 s (bands at 30 k-points) and 15 s (bands at 65 k-points) on 16 vCPUs (Intel Xeon).", "Together these used 25 vCPU-minutes."]}}